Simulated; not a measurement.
{"formula": "EuPt4Hg", "space_group": "F-43m", "property": "electric field gradients and quadrupole couplings", "method": {"name": "r²SCAN", "program": "dft", "known_error": "These runs use the DFT code's usual PAW data, as the ground state did."}, "notes": ["The gradients are for atoms at rest. Vzz is the tensor's principal value of largest size.", "Spin–orbit coupling is left out, which can move the gradients at and beside Eu, Pt and Hg. In our tests it moved some heavy elements' by next to nothing, and Bi's in Bi₂Se₃ by over half.", "We haven't compared a gradient at Pt with measurement, so the known error doesn't cover it.", "The gradients are those of the magnetic state, whose order, uneven filling of the orbitals or slight distortion can give a site a gradient or an asymmetry that the structure's symmetry forbids. Where it makes a site's atoms differ, the largest is given.", "The remaining notes are on the crystal's structure and ground state.", "r²SCAN puts Eu's filled 4f levels too high, which narrows the gap of a compound of divalent Eu or closes it, and its volume can be 5% too small. It also binds trivalent Eu too weakly, by about 0.6 eV for each Eu atom beyond its usual error, in our test against measurement.", "r²SCAN can choose the wrong magnetic order in a metal."], "caution": "Some of these results are doubtful; see the notes after them.", "values": {"sites": {"Eu": {"Vzz_1e21_V_per_m2": null}, "Pt": {"Vzz_1e21_V_per_m2": -21.4, "asymmetry": 0.01, "Vzz_axis": "along ⟨111⟩"}, "Hg": {"Vzz_1e21_V_per_m2": null}}}, "structure": {"cell": {"a": 7.632}, "sites": [["Eu", "4a", 0, 0, 0], ["Pt", "16e", 0.6245, 0.6245, 0.6245], ["Hg", "4c", 0.25, 0.25, 0.25]], "relaxed_in": "r²SCAN", "starting_structure": "a calculated one from the Open Quantum Materials Database"}, "ground_state": {"method": "r²SCAN", "program": "dft", "energy_above_hull_meV_per_atom": 0, "magnetic_order": "antiferromagnetic"}, "notes_on_the_results": {"notes": ["In 10²¹ V/m², Vzz comes out as +1.17 (asymmetry 0.00) at Eu and +0.05 (asymmetry 0.00) at Hg. That isn't given as a value, since it changes much with the k-points.", "Among the atoms of Pt, Vzz lies along 4 different directions.", "By Löwdin's projections in the DFT code, Pt's d orbitals hold 9.02 electrons, and dxy + dx²−y² − (dxz + dyz)/2 − dz² is +0.21, with z along the axis of Vzz. These counts move charge from anions to cations, so they compare only between sites with like neighbours, and to about 0.03 electron. A positive imbalance makes Vzz more positive, but uneven p orbitals, which aren't counted, often outweigh it.", "The gradient at Pt is what is left of large parts that cancel.", "The remaining notes are on the crystal's structure and ground state.", "Spin–orbit coupling takes the ground state's density of states at the Fermi level from 0.87 to 1.05 per eV per atom. So large a change may come from a sharp peak, and is then unreliable."]}, "run_times": {"this_property": ["r²SCAN single point with electric field gradients (12 atoms, 864 k-points, spin-polarised): 2.1 min on 16 vCPUs (Intel Xeon).", "r²SCAN single point with electric field gradients on a coarser k-mesh as a check, 3 runs (12 atoms, 500 k-points, spin-polarised): 3.3 to 4.0 min each on 4 vCPUs (Intel Xeon), summing to 11 min.", "r²SCAN search for the lowest filling of the orbitals with electric field gradients on a coarser k-mesh as a check (12 atoms, 500 k-points, spin-polarised): 6.4 min on 4 vCPUs (Intel Xeon).", "r²SCAN single point (12 atoms, 512 k-points, spin-polarised): 2.2 min on 16 vCPUs (Intel Xeon).", "Together these used 2.3 vCPU-hours."]}}